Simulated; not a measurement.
{"material": "YC₂ on diamond(110)", "family": "contacts to diamond", "design": {"semiconductor": "diamond", "face": "(110)", "contact": "YC2", "termination": null}, "name": "YC₂ on diamond(110)", "semiconductor": "diamond", "semiconductor_face": "(110)", "contact": "YC2", "contact_structure": "relaxed from COD 1532420", "contact_space_group": "I4/mmm", "spin": "none, so any magnetic order is left out", "terminating_element": null, "segregated_element": null, "method": "Periodic cells of alternating semiconductor and contact, each with two interfaces and its own orientation of the contact, which takes the strain. The learned potential PET-MAD chose each cell's endings and arrangement. Our DFT code then relaxed all but the semiconductor's middle in r²SCAN (PAW, 480 eV). A barrier joins r²SCAN's Fermi level to the bulk's HSE06 band edges through the electrostatic potential in that middle, with spin–orbit coupling in the valence edge. It and the interface energy are means of the cell's two interfaces. The interface energy is against the bulk semiconductor and the strained contact, whose strain energy is the learned potential's, at the chemical potentials given, which are in the middle of any range that is left free, and against the pure element for any added atoms. That with no reservoir has each cell at the potentials that favour it least, of those that the two crystals allow. A relaxation has settled once its forces are under 0.12 eV/Å and the next step promises under 0.03 eV, or once they are under 0.35 eV/Å and two steps have gained under 0.03 eV.", "check_against_measurements": {"summary": "This method failed its comparison with measurements on such contacts. Against published hole barriers of 38 contacts on bare or terminated diamond, it was 0.62 eV off (root mean square), and 0.31 eV too high on average. The difference between two contacts or terminations was 0.66 eV off, which ties with the 0.67 eV of predicting none. Compounds and interface energies are unchecked. That comparison came before terminated faces were made to keep their order, and a rerun of most of those cases was no better. The calculated gap is 5.30 eV, against a measured 5.47 (as quoted by Baumann and Nemanich, Journal of Applied Physics 83, 2072, 1998). So these values are this method's, and aren't known to be a real contact's.", "properties": {}}, "notes": ["every interface is clean and at 0 K; the search lets the outer 3 to 4 Å of each crystal mix, which for a reactive metal can take up most or all of the contact, as that may be only 11 Å thick", "the search is short and can miss the lowest arrangement, and the barriers have no image lowering or band bending", "the k-mesh is shifted to leave out the zone's centre, so states at a band's very edge aren't sampled; a negative barrier means that the Fermi level lies in the band, and its size is rough", "VASP supplied the band edges' small steps from the k-mesh to the true extrema, and the spin–orbit shift"], "electron_barrier_eV": 4.14, "hole_barrier_eV": 1.16, "hse06_band_gap_eV": 5.3, "interface_energy_J_per_m2": 3.72, "interface_energy_with_no_reservoir_J_per_m2": 3.72, "values_are": "means over the cells", "cells_without_a_result": 0, "barrier_standard_error_eV": 0.07, "barrier_standard_error_is": "from the 0.14 eV by which such a contact's cells usually scatter", "chemical_potentials_against_the_elements_eV": {"C": 0.0, "Y": -1.35}, "cells": [{"contact_face": "(101)", "contact_strains_percent": [2.7, -1.0], "area_angstrom2": 53.8, "formula": "C176Y20", "electron_barrier_eV": 4.13, "hole_barrier_eV": 1.16, "interface_energy_J_per_m2": 3.58, "k_mesh": [4, 4, 1], "largest_force_eV_per_angstrom": 0.267, "relaxation_settled": true, "thickest_mixed_layer_angstrom": 0.0, "contact_atoms": 52, "contact_atoms_over_3.6_angstrom_from_the_semiconductors": 36, "structure_from_the_learned_potential": {"lattice_angstrom": [[0.0, 7.121, 0.0], [-7.553, 0.0, 0.0], [1.288, -2.104, 30.166]], "species": ["Y", "Y", "Y", "Y", "C", "C", "C", "C", "C", "C", "C", "C", "Y", "Y", "Y", "Y", "C", "C", "C", "C", "C", "C", "C", "C", "C", "C", "C", "C", "C", "C", "C", "C", "C", "C", "C", "C", "C", "C", "C", "C", "C", "C", "C", "C", "C", "C", "C", "C", "C", "C", "C", "C", "C", "C", "C", "C", "C", "C", "C", "C", "C", "C", "C", "C", "C", "C", "C", "C", "C", "C", "C", "C", "C", "C", "C", "C", "C", "C", "C", "C", "C", "C", "C", "C", "C", "C", "C", "C", "C", "C", "C", "C", "C", "C", "C", "C", "C", "C", "C", "C", "C", "C", "C", "C", "C", "C", "C", "C", "C", "C", "C", "C", "C", "C", "C", "C", "C", "C", "C", "C", "C", "C", "C", "C", "C", "C", "C", "C", "C", "C", "C", "C", "C", "C", "C", "C", "C", "C", "C", "C", "C", "C", "C", "C", "C", "C", "C", "C", "C", "C", "C", "C", "C", "C", "C", "C", "C", "C", "C", "C", "Y", "Y", "Y", "Y", "C", "C", "C", "C", "C", "C", "C", "C", "Y", "Y", "Y", "Y", "C", "C", "C", "C", "C", "C", "C", "C", "Y", "Y", "Y", "Y", "C", "C", "C", "C", "C", "C", "C", "C"], "cartesian_positions_angstrom": [[-3.848, 5.921, -11.95], [-5.74, 2.375, -11.93], [-1.958, 2.376, -11.927], [-0.072, 5.942, -11.913], [-3.843, 0.912, -10.745], [-5.74, 4.5, -10.673], [-1.968, 4.504, -10.661], [-0.071, 0.952, -10.647], [-3.85, 2.022, -10.083], [-5.706, 5.59, -9.989], [-2.002, 5.579, -9.967], [-0.064, 2.004, -9.924], [-3.895, 4.017, -8.783], [-5.589, 0.569, -8.757], [-2.08, 0.582, -8.748], [-0.065, 4.144, -8.697], [-3.78, 1.792, -6.96], [-2.516, 2.618, -6.942], [-5.048, 2.618, -6.941], [-6.293, 5.384, -6.903], [-7.55, 6.164, -6.859], [-5.032, 6.183, -6.893], [-1.266, 5.407, -6.889], [-1.243, 1.847, -6.87], [-2.527, 6.186, -6.89], [-0.001, 2.62, -6.84], [-6.316, 1.846, -6.853], [-3.774, 5.431, -6.811], [-2.524, 3.573, -5.691], [-7.556, 0.031, -5.67], [-5.036, 3.576, -5.684], [-6.294, 4.423, -5.67], [-3.784, 0.884, -5.677], [-5.038, 0.026, -5.663], [-1.266, 0.878, -5.666], [-1.262, 4.426, -5.671], [-3.781, 4.422, -5.666], [-0.004, 3.593, -5.649], [-2.522, 0.03, -5.674], [-6.295, 0.877, -5.656], [-3.777, 1.79, -4.417], [-2.52, 2.677, -4.413], [-5.036, 2.672, -4.419], [-7.56, 6.229, -4.409], [-6.298, 5.346, -4.42], [-5.038, 6.235, -4.408], [-1.261, 1.789, -4.409], [-1.265, 5.34, -4.413], [-2.524, 6.237, -4.416], [0.002, 2.674, -4.405], [-6.293, 1.787, -4.394], [-3.784, 5.338, -4.401], [0.0, 0.0, -3.147], [-1.259, 4.451, -3.147], [0.0, 3.561, -3.147], [-1.259, 0.89, -3.147], [-5.036, 0.0, -3.147], [-6.294, 4.451, -3.147], [-5.036, 3.561, -3.147], [-6.294, 0.89, -3.147], [-2.518, 0.0, -3.147], [-3.777, 4.451, -3.147], [-2.518, 3.561, -3.147], [-3.777, 0.89, -3.147], [-6.294, 1.78, -1.888], [0.0, 6.231, -1.888], [-6.294, 5.341, -1.888], [0.0, 2.67, -1.888], [-3.777, 1.78, -1.888], [-5.036, 6.231, -1.888], [-3.777, 5.341, -1.888], [-5.036, 2.67, -1.888], [-1.259, 1.78, -1.888], [-2.518, 6.231, -1.888], [-1.259, 5.341, -1.888], [-2.518, 2.67, -1.888], [-5.036, 3.561, -0.629], [-6.294, 0.89, -0.629], [-5.036, 0.0, -0.629], [-6.294, 4.451, -0.629], [-2.518, 3.561, -0.629], [-3.777, 0.89, -0.629], [-2.518, 0.0, -0.629], [-3.777, 4.451, -0.629], [0.0, 3.561, -0.629], [-1.259, 0.89, -0.629], [0.0, 0.0, -0.629], [-1.259, 4.451, -0.629], [-3.777, 5.341, 0.629], [-5.036, 2.67, 0.629], [-3.777, 1.78, 0.629], [-5.036, 6.231, 0.629], [-1.259, 5.341, 0.629], [-2.518, 2.67, 0.629], [-1.259, 1.78, 0.629], [-2.518, 6.231, 0.629], [-6.294, 5.341, 0.629], [-7.553, 2.67, 0.629], [-6.294, 1.78, 0.629], [-7.553, 6.231, 0.629], [-2.518, 0.0, 1.888], [-3.777, 4.451, 1.888], [-2.518, 3.561, 1.888], [-3.777, 0.89, 1.888], [0.0, 0.0, 1.888], [-1.259, 4.451, 1.888], [0.0, 3.561, 1.888], [-1.259, 0.89, 1.888], [-5.036, 0.0, 1.888], [-6.294, 4.451, 1.888], [-5.036, 3.561, 1.888], [-6.294, 0.89, 1.888], [-1.259, 1.78, 3.147], [-2.518, 6.231, 3.147], [-1.259, 5.341, 3.147], [-2.518, 2.67, 3.147], [-6.294, 1.78, 3.147], [-7.553, 6.231, 3.147], [-6.294, 5.341, 3.147], [-7.553, 2.67, 3.147], [-3.777, 1.78, 3.147], [-5.036, 6.231, 3.147], [-3.777, 5.341, 3.147], [-5.036, 2.67, 3.147], [-2.511, 3.558, 4.398], [-7.552, 0.002, 4.413], [-5.036, 0.006, 4.41], [-5.03, 3.569, 4.422], [-6.295, 0.899, 4.405], [-2.524, 0.011, 4.416], [-3.769, 4.452, 4.402], [-1.252, 4.452, 4.399], [-1.258, 0.895, 4.409], [-3.782, 0.9, 4.412], [0.004, 3.56, 4.425], [-6.293, 4.45, 4.415], [-2.523, 2.653, 5.663], [-5.037, 6.206, 5.665], [-7.562, 6.207, 5.673], [-1.267, 5.354, 5.662], [-6.297, 1.804, 5.672], [-3.784, 5.352, 5.666], [-3.784, 1.797, 5.675], [-1.26, 1.795, 5.68], [-6.298, 5.352, 5.676], [-2.526, 6.211, 5.689], [-5.043, 2.663, 5.697], [0.003, 2.661, 5.699], [-6.294, 0.807, 6.828], [-2.524, 3.619, 6.861], [-1.283, 4.393, 6.877], [-3.769, 4.388, 6.877], [-5.046, 0.045, 6.891], [-7.546, 0.049, 6.9], [-2.525, 0.062, 6.894], [-3.784, 0.836, 6.907], [-1.262, 0.833, 6.913], [-0.016, 3.613, 6.958], [-5.039, 3.615, 6.956], [-6.304, 4.445, 6.96], [-2.545, 2.095, 8.713], [-4.562, 5.668, 8.76], [-0.522, 5.673, 8.765], [-6.341, 2.232, 8.798], [-2.548, 4.24, 9.937], [-4.482, 0.665, 9.991], [-0.623, 0.661, 9.999], [-6.328, 4.225, 10.094], [-2.554, 5.298, 10.655], [-4.447, 1.744, 10.679], [-0.661, 1.748, 10.685], [-6.325, 5.342, 10.762], [-2.555, 0.298, 11.926], [-4.44, 3.867, 11.938], [-0.67, 3.87, 11.94], [-6.331, 0.322, 11.967], [-6.333, 2.441, 13.185], [-0.685, 5.979, 13.176], [-2.556, 2.402, 13.164], [-4.426, 5.978, 13.177], [-6.334, 3.55, 13.849], [-0.67, 7.09, 13.841], [-2.557, 3.508, 13.837], [-4.443, 7.087, 13.84], [-6.333, 5.648, 15.101], [-0.668, 2.072, 15.091], [-2.556, 5.615, 15.082], [-4.446, 2.07, 15.09], [-6.335, 0.64, 16.341], [-0.67, 4.181, 16.339], [-2.559, 0.6, 16.329], [-4.449, 4.178, 16.338], [-6.338, 1.742, 17.012], [-0.655, 5.29, 17.002], [-2.559, 1.707, 16.992], [-4.463, 5.286, 17.003]]}, "structure_relaxed_in_r2scan": {"lattice_angstrom": [[0.0, 7.121, 0.0], [-7.553, 0.0, 0.0], [1.282, -2.134, 30.234]], "species": ["Y", "Y", "Y", "Y", "C", "C", "C", "C", "C", "C", "C", "C", "Y", "Y", "Y", "Y", "C", "C", "C", "C", "C", "C", "C", "C", "C", "C", "C", "C", "C", "C", "C", "C", "C", "C", "C", "C", "C", "C", "C", "C", "C", "C", "C", "C", "C", "C", "C", "C", "C", "C", "C", "C", "C", "C", "C", "C", "C", "C", "C", "C", "C", "C", "C", "C", "C", "C", "C", "C", "C", "C", "C", "C", "C", "C", "C", "C", "C", "C", "C", "C", "C", "C", "C", "C", "C", "C", "C", "C", "C", "C", "C", "C", "C", "C", "C", "C", "C", "C", "C", "C", "C", "C", "C", "C", "C", "C", "C", "C", "C", "C", "C", "C", "C", "C", "C", "C", "C", "C", "C", "C", "C", "C", "C", "C", "C", "C", "C", "C", "C", "C", "C", "C", "C", "C", "C", "C", "C", "C", "C", "C", "C", "C", "C", "C", "C", "C", "C", "C", "C", "C", "C", "C", "C", "C", "C", "C", "C", "C", "C", "C", "Y", "Y", "Y", "Y", "C", "C", "C", "C", "C", "C", "C", "C", "Y", "Y", "Y", "Y", "C", "C", "C", "C", "C", "C", "C", "C", "Y", "Y", "Y", "Y", "C", "C", "C", "C", "C", "C", "C", "C"], "cartesian_positions_angstrom": [[-3.836, 5.93, -11.92], [-5.716, 2.393, -11.905], [-1.953, 2.397, -11.901], [-0.058, 5.956, -11.887], [-3.833, 0.932, -10.738], [-5.712, 4.522, -10.714], [-1.961, 4.527, -10.708], [-0.056, 0.969, -10.689], [-3.833, 2.037, -10.064], [-5.717, 5.611, -10.018], [-1.953, 5.613, -10.01], [-0.057, 2.061, -10.008], [-3.853, 4.102, -8.826], [-5.634, 0.584, -8.783], [-2.022, 0.589, -8.773], [-0.052, 4.16, -8.754], [-3.774, 1.81, -6.918], [-2.51, 2.625, -6.932], [-5.039, 2.62, -6.927], [-6.287, 5.404, -6.856], [-7.548, 6.189, -6.924], [-5.024, 6.16, -6.887], [-1.259, 5.416, -6.844], [-1.247, 1.86, -6.822], [-2.52, 6.165, -6.879], [0.004, 2.615, -6.88], [-6.3, 1.855, -6.818], [-3.771, 5.396, -6.794], [-2.511, 3.573, -5.678], [-7.545, 0.02, -5.679], [-5.031, 3.574, -5.679], [-6.29, 4.425, -5.683], [-3.771, 0.878, -5.688], [-5.026, 0.021, -5.674], [-1.252, 0.876, -5.672], [-1.254, 4.428, -5.68], [-3.77, 4.423, -5.662], [0.004, 3.575, -5.664], [-2.514, 0.023, -5.67], [-6.287, 0.876, -5.67], [-3.776, 1.781, -4.412], [-2.521, 2.667, -4.412], [-5.032, 2.666, -4.415], [-7.555, 6.224, -4.414], [-6.292, 5.345, -4.41], [-5.032, 6.226, -4.409], [-1.261, 1.788, -4.397], [-1.263, 5.345, -4.406], [-2.522, 6.227, -4.408], [0.001, 2.669, -4.404], [-6.291, 1.786, -4.395], [-3.777, 5.337, -4.396], [0.0, 0.0, -3.147], [-1.259, 4.451, -3.147], [0.0, 3.561, -3.147], [-1.259, 0.89, -3.147], [-5.036, 0.0, -3.147], [-6.294, 4.451, -3.147], [-5.036, 3.561, -3.147], [-6.294, 0.89, -3.147], [-2.518, 0.0, -3.147], [-3.777, 4.451, -3.147], [-2.518, 3.561, -3.147], [-3.777, 0.89, -3.147], [-6.294, 1.78, -1.888], [0.0, 6.231, -1.888], [-6.294, 5.341, -1.888], [0.0, 2.67, -1.888], [-3.777, 1.78, -1.888], [-5.036, 6.231, -1.888], [-3.777, 5.341, -1.888], [-5.036, 2.67, -1.888], [-1.259, 1.78, -1.888], [-2.518, 6.231, -1.888], [-1.259, 5.341, -1.888], [-2.518, 2.67, -1.888], [-5.036, 3.561, -0.629], [-6.294, 0.89, -0.629], [-5.036, 0.0, -0.629], [-6.294, 4.451, -0.629], [-2.518, 3.561, -0.629], [-3.777, 0.89, -0.629], [-2.518, 0.0, -0.629], [-3.777, 4.451, -0.629], [0.0, 3.561, -0.629], [-1.259, 0.89, -0.629], [0.0, 0.0, -0.629], [-1.259, 4.451, -0.629], [-3.777, 5.341, 0.629], [-5.036, 2.67, 0.629], [-3.777, 1.78, 0.629], [-5.036, 6.231, 0.629], [-1.259, 5.341, 0.629], [-2.518, 2.67, 0.629], [-1.259, 1.78, 0.629], [-2.518, 6.231, 0.629], [-6.294, 5.341, 0.629], [-7.553, 2.67, 0.629], [-6.294, 1.78, 0.629], [-7.553, 6.231, 0.629], [-2.518, 0.0, 1.888], [-3.777, 4.451, 1.888], [-2.518, 3.561, 1.888], [-3.777, 0.89, 1.888], [0.0, 0.0, 1.888], [-1.259, 4.451, 1.888], [0.0, 3.561, 1.888], [-1.259, 0.89, 1.888], [-5.036, 0.0, 1.888], [-6.294, 4.451, 1.888], [-5.036, 3.561, 1.888], [-6.294, 0.89, 1.888], [-1.259, 1.78, 3.147], [-2.518, 6.231, 3.147], [-1.259, 5.341, 3.147], [-2.518, 2.67, 3.147], [-6.294, 1.78, 3.147], [-7.553, 6.231, 3.147], [-6.294, 5.341, 3.147], [-7.553, 2.67, 3.147], [-3.777, 1.78, 3.147], [-5.036, 6.231, 3.147], [-3.777, 5.341, 3.147], [-5.036, 2.67, 3.147], [-2.522, 3.562, 4.403], [-7.553, 0.005, 4.409], [-5.038, 0.003, 4.408], [-5.035, 3.564, 4.415], [-6.294, 0.893, 4.397], [-2.518, 0.004, 4.417], [-3.779, 4.45, 4.4], [-1.261, 4.446, 4.397], [-1.259, 0.889, 4.409], [-3.779, 0.887, 4.408], [-0.001, 3.566, 4.414], [-6.294, 4.448, 4.412], [-2.519, 2.652, 5.66], [-5.038, 6.208, 5.671], [-7.548, 6.208, 5.672], [-1.257, 5.355, 5.673], [-6.3, 1.807, 5.664], [-3.777, 5.355, 5.678], [-3.779, 1.803, 5.683], [-1.26, 1.802, 5.686], [-6.293, 5.353, 5.689], [-2.517, 6.208, 5.68], [-5.039, 2.655, 5.679], [-0.004, 2.658, 5.679], [-6.295, 0.832, 6.795], [-2.52, 3.61, 6.879], [-1.27, 4.37, 6.819], [-3.771, 4.365, 6.822], [-5.044, 0.064, 6.882], [-7.546, 0.065, 6.885], [-2.519, 0.035, 6.928], [-3.781, 0.813, 6.848], [-1.257, 0.817, 6.854], [-0.009, 3.604, 6.931], [-5.034, 3.601, 6.933], [-6.297, 4.414, 6.917], [-2.549, 2.07, 8.756], [-4.516, 5.645, 8.777], [-0.582, 5.65, 8.781], [-6.338, 2.133, 8.827], [-2.552, 4.171, 10.009], [-4.447, 0.62, 10.013], [-0.658, 0.623, 10.016], [-6.328, 4.199, 10.063], [-2.55, 5.265, 10.69], [-4.455, 1.708, 10.71], [-0.652, 1.712, 10.714], [-6.329, 5.304, 10.739], [-2.552, 0.278, 11.886], [-4.447, 3.838, 11.903], [-0.657, 3.842, 11.905], [-6.33, 0.306, 11.92], [-6.327, 2.406, 13.214], [-0.677, 5.954, 13.195], [-2.554, 2.381, 13.182], [-4.427, 5.95, 13.192], [-6.33, 3.513, 13.876], [-0.664, 7.056, 13.864], [-2.552, 3.481, 13.856], [-4.44, 7.052, 13.862], [-6.328, 5.621, 15.123], [-0.664, 2.052, 15.118], [-2.552, 5.603, 15.112], [-4.441, 2.05, 15.117], [-6.329, 0.621, 16.378], [-0.664, 4.171, 16.373], [-2.553, 0.589, 16.359], [-4.44, 4.168, 16.37], [-6.33, 1.72, 17.052], [-0.651, 5.272, 17.042], [-2.551, 1.696, 17.021], [-4.454, 5.269, 17.039]]}}, {"contact_face": "(101)", "contact_strains_percent": [5.0, -3.1], "area_angstrom2": 53.8, "formula": "C176Y20", "electron_barrier_eV": 4.06, "hole_barrier_eV": 1.24, "interface_energy_J_per_m2": 3.66, "k_mesh": [4, 4, 1], "largest_force_eV_per_angstrom": 0.311, "relaxation_settled": true, "thickest_mixed_layer_angstrom": 0.0, "contact_atoms": 52, "contact_atoms_over_3.6_angstrom_from_the_semiconductors": 36, "structure_from_the_learned_potential": {"lattice_angstrom": [[0.0, 7.121, 0.0], [-7.553, 0.0, 0.0], [-3.644, -3.553, 30.04]], "species": ["Y", "Y", "Y", "Y", "C", "C", "C", "C", "C", "C", "C", "C", "Y", "Y", "Y", "Y", "C", "C", "C", "C", "C", "C", "C", "C", "C", "C", "C", "C", "C", "C", "C", "C", "C", "C", "C", "C", "C", "C", "C", "C", "C", "C", "C", "C", "C", "C", "C", "C", "C", "C", "C", "C", "C", "C", "C", "C", "C", "C", "C", "C", "C", "C", "C", "C", "C", "C", "C", "C", "C", "C", "C", "C", "C", "C", "C", "C", "C", "C", "C", "C", "C", "C", "C", "C", "C", "C", "C", "C", "C", "C", "C", "C", "C", "C", "C", "C", "C", "C", "C", "C", "C", "C", "C", "C", "C", "C", "C", "C", "C", "C", "C", "C", "C", "C", "C", "C", "C", "C", "C", "C", "C", "C", "C", "C", "C", "C", "C", "C", "C", "C", "C", "C", "C", "C", "C", "C", "C", "C", "C", "C", "C", "C", "C", "C", "C", "C", "C", "C", "C", "C", "C", "C", "C", "C", "C", "C", "C", "C", "C", "C", "Y", "Y", "Y", "Y", "C", "C", "C", "C", "C", "C", "C", "C", "Y", "Y", "Y", "Y", "C", "C", "C", "C", "C", "C", "C", "C", "Y", "Y", "Y", "Y", "C", "C", "C", "C", "C", "C", "C", "C"], "cartesian_positions_angstrom": [[-6.621, 3.13, -11.934], [-6.621, 6.69, -11.934], [-2.844, 1.309, -11.931], [-2.844, 4.87, -11.931], [-4.484, 3.016, -10.694], [-4.483, 6.575, -10.695], [-0.702, 1.433, -10.692], [-0.702, 4.993, -10.692], [-3.369, 3.045, -10.04], [-3.369, 6.605, -10.04], [-7.144, 1.394, -10.041], [-7.144, 4.955, -10.04], [-1.255, 3.304, -8.839], [-1.254, 6.865, -8.84], [-5.031, 1.137, -8.836], [-5.031, 4.698, -8.835], [-5.036, 2.646, -6.914], [-1.26, 5.352, -6.914], [-5.037, 6.209, -6.912], [-1.26, 1.789, -6.913], [-6.3, 1.84, -6.867], [-6.298, 5.398, -6.862], [-2.521, 2.6, -6.869], [-2.522, 6.16, -6.872], [-7.553, 2.59, -6.86], [-3.772, 1.847, -6.86], [-3.774, 5.408, -6.858], [-7.552, 6.149, -6.862], [-7.554, 3.577, -5.677], [-1.264, 4.417, -5.676], [-5.037, 3.58, -5.674], [-2.522, 0.012, -5.679], [-3.779, 4.427, -5.674], [-6.296, 0.867, -5.677], [-5.039, 0.022, -5.672], [-6.294, 4.425, -5.671], [-1.26, 0.848, -5.678], [-3.779, 0.867, -5.676], [-7.55, 0.009, -5.676], [-2.522, 3.573, -5.673], [-1.262, 5.337, -4.413], [-5.04, 2.662, -4.408], [-5.034, 6.227, -4.407], [-7.56, 2.672, -4.405], [-2.519, 6.232, -4.404], [-1.256, 1.769, -4.417], [-6.294, 5.34, -4.406], [-3.775, 5.337, -4.405], [-2.51, 2.668, -4.401], [-0.003, 6.227, -4.4], [-6.305, 1.776, -4.407], [-3.772, 1.779, -4.406], [0.0, 0.0, -3.147], [-1.259, 4.451, -3.147], [0.0, 3.561, -3.147], [-1.259, 0.89, -3.147], [-5.036, 0.0, -3.147], [-6.294, 4.451, -3.147], [-5.036, 3.561, -3.147], [-6.294, 0.89, -3.147], [-2.518, 0.0, -3.147], [-3.777, 4.451, -3.147], [-2.518, 3.561, -3.147], [-3.777, 0.89, -3.147], [-6.294, 1.78, -1.888], [0.0, 6.231, -1.888], [-6.294, 5.341, -1.888], [0.0, 2.67, -1.888], [-3.777, 1.78, -1.888], [-5.036, 6.231, -1.888], [-3.777, 5.341, -1.888], [-5.036, 2.67, -1.888], [-1.259, 1.78, -1.888], [-2.518, 6.231, -1.888], [-1.259, 5.341, -1.888], [-2.518, 2.67, -1.888], [-5.036, 3.561, -0.629], [-6.294, 0.89, -0.629], [-5.036, 0.0, -0.629], [-6.294, 4.451, -0.629], [-2.518, 3.561, -0.629], [-3.777, 0.89, -0.629], [-2.518, 0.0, -0.629], [-3.777, 4.451, -0.629], [0.0, 3.561, -0.629], [-1.259, 0.89, -0.629], [0.0, 0.0, -0.629], [-1.259, 4.451, -0.629], [-3.777, 5.341, 0.629], [-5.036, 2.67, 0.629], [-3.777, 1.78, 0.629], [-5.036, 6.231, 0.629], [-1.259, 5.341, 0.629], [-2.518, 2.67, 0.629], [-1.259, 1.78, 0.629], [-2.518, 6.231, 0.629], [-6.294, 5.341, 0.629], [-7.553, 2.67, 0.629], [-6.294, 1.78, 0.629], [-7.553, 6.231, 0.629], [-2.518, 0.0, 1.888], [-3.777, 4.451, 1.888], [-2.518, 3.561, 1.888], [-3.777, 0.89, 1.888], [0.0, 0.0, 1.888], [-1.259, 4.451, 1.888], [0.0, 3.561, 1.888], [-1.259, 0.89, 1.888], [-5.036, 0.0, 1.888], [-6.294, 4.451, 1.888], [-5.036, 3.561, 1.888], [-6.294, 0.89, 1.888], [-1.259, 1.78, 3.147], [-2.518, 6.231, 3.147], [-1.259, 5.341, 3.147], [-2.518, 2.67, 3.147], [-6.294, 1.78, 3.147], [-7.553, 6.231, 3.147], [-6.294, 5.341, 3.147], [-7.553, 2.67, 3.147], [-3.777, 1.78, 3.147], [-5.036, 6.231, 3.147], [-3.777, 5.341, 3.147], [-5.036, 2.67, 3.147], [-2.511, 3.554, 4.411], [-6.288, 4.441, 4.394], [-1.257, 0.889, 4.402], [-2.513, -0.006, 4.405], [-5.029, 3.552, 4.408], [-6.301, 0.888, 4.403], [-5.041, -0.004, 4.406], [-1.255, 4.453, 4.408], [0.002, 3.559, 4.411], [-0.003, -0.007, 4.414], [-3.772, 4.443, 4.408], [-3.776, 0.88, 4.409], [-6.296, 1.796, 5.672], [-1.248, 1.789, 5.677], [0.002, 2.642, 5.673], [-6.286, 5.348, 5.665], [-2.517, 6.207, 5.671], [-1.254, 5.362, 5.678], [-2.509, 2.637, 5.673], [-5.038, 2.646, 5.674], [0.012, 6.198, 5.675], [-3.779, 5.367, 5.668], [-5.037, 6.215, 5.677], [-3.776, 1.805, 5.669], [-1.263, 4.374, 6.86], [-6.296, 0.825, 6.865], [-6.292, 4.381, 6.864], [-1.266, 0.813, 6.866], [-2.514, 0.056, 6.865], [-5.04, 0.075, 6.862], [-5.04, 3.627, 6.86], [-2.516, 3.617, 6.861], [-7.554, 3.573, 6.914], [-7.556, 0.015, 6.913], [-3.778, 4.432, 6.909], [-3.774, 0.872, 6.91], [-0.0, 5.105, 8.827], [-3.785, 6.469, 8.823], [-0.0, 1.544, 8.83], [-3.784, 2.908, 8.823], [-1.673, 6.745, 10.038], [-1.672, 3.186, 10.039], [-5.448, 4.829, 10.04], [-5.446, 1.269, 10.042], [-0.562, 6.78, 10.697], [-0.563, 3.22, 10.697], [-4.337, 1.234, 10.696], [-4.335, 4.794, 10.697], [-5.971, 6.656, 11.934], [-5.972, 3.096, 11.933], [-2.196, 1.358, 11.935], [-2.196, 4.919, 11.936], [-0.065, 4.907, 13.176], [-3.843, 6.676, 13.176], [-0.066, 1.346, 13.175], [-3.843, 3.115, 13.176], [-6.476, 4.885, 13.774], [-2.7, 6.693, 13.774], [-6.476, 1.324, 13.774], [-2.7, 3.132, 13.774], [-4.342, 4.898, 15.021], [-0.565, 6.679, 15.02], [-4.342, 1.337, 15.021], [-0.565, 3.118, 15.019], [-2.208, 4.916, 16.269], [-5.985, 6.668, 16.27], [-2.208, 1.355, 16.268], [-5.985, 3.107, 16.27], [-1.064, 4.894, 16.868], [-4.842, 6.685, 16.869], [-1.064, 1.334, 16.868], [-4.842, 3.124, 16.869]]}, "structure_relaxed_in_r2scan": {"lattice_angstrom": [[0.0, 7.121, 0.0], [-7.553, 0.0, 0.0], [-3.696, -3.564, 30.116]], "species": ["Y", "Y", "Y", "Y", "C", "C", "C", "C", "C", "C", "C", "C", "Y", "Y", "Y", "Y", "C", "C", "C", "C", "C", "C", "C", "C", "C", "C", "C", "C", "C", "C", "C", "C", "C", "C", "C", "C", "C", "C", "C", "C", "C", "C", "C", "C", "C", "C", "C", "C", "C", "C", "C", "C", "C", "C", "C", "C", "C", "C", "C", "C", "C", "C", "C", "C", "C", "C", "C", "C", "C", "C", "C", "C", "C", "C", "C", "C", "C", "C", "C", "C", "C", "C", "C", "C", "C", "C", "C", "C", "C", "C", "C", "C", "C", "C", "C", "C", "C", "C", "C", "C", "C", "C", "C", "C", "C", "C", "C", "C", "C", "C", "C", "C", "C", "C", "C", "C", "C", "C", "C", "C", "C", "C", "C", "C", "C", "C", "C", "C", "C", "C", "C", "C", "C", "C", "C", "C", "C", "C", "C", "C", "C", "C", "C", "C", "C", "C", "C", "C", "C", "C", "C", "C", "C", "C", "C", "C", "C", "C", "C", "C", "Y", "Y", "Y", "Y", "C", "C", "C", "C", "C", "C", "C", "C", "Y", "Y", "Y", "Y", "C", "C", "C", "C", "C", "C", "C", "C", "Y", "Y", "Y", "Y", "C", "C", "C", "C", "C", "C", "C", "C"], "cartesian_positions_angstrom": [[-6.585, 3.122, -11.937], [-6.584, 6.683, -11.937], [-2.808, 1.336, -11.937], [-2.808, 4.897, -11.937], [-4.447, 3.002, -10.729], [-4.447, 6.563, -10.729], [-0.671, 1.457, -10.728], [-0.671, 5.017, -10.728], [-3.32, 3.054, -10.093], [-3.32, 6.615, -10.093], [-7.096, 1.404, -10.094], [-7.096, 4.965, -10.093], [-1.241, 3.386, -8.84], [-1.24, 6.947, -8.841], [-5.018, 1.072, -8.84], [-5.017, 4.632, -8.84], [-5.032, 2.643, -6.957], [-1.256, 5.38, -6.958], [-5.032, 6.205, -6.958], [-1.255, 1.815, -6.958], [-6.296, 1.842, -6.854], [-6.295, 5.404, -6.854], [-2.518, 2.617, -6.851], [-2.521, 6.176, -6.856], [-7.54, 2.596, -6.844], [-3.763, 1.863, -6.846], [-3.765, 5.423, -6.846], [-7.539, 6.156, -6.847], [-7.55, 3.58, -5.682], [-1.254, 4.449, -5.681], [-5.033, 3.579, -5.682], [-2.51, 0.021, -5.68], [-3.771, 4.442, -5.683], [-6.297, 0.874, -5.68], [-5.033, 0.019, -5.684], [-6.294, 4.438, -5.677], [-1.253, 0.884, -5.682], [-3.768, 0.877, -5.686], [-7.551, 0.012, -5.68], [-2.512, 3.587, -5.676], [-1.261, 5.346, -4.413], [-5.033, 2.67, -4.42], [-5.03, 6.236, -4.422], [-7.551, 2.67, -4.406], [-2.519, 6.235, -4.407], [-1.257, 1.785, -4.416], [-6.287, 5.346, -4.402], [-3.775, 5.346, -4.402], [-2.518, 2.672, -4.407], [0.002, 6.225, -4.402], [-6.293, 1.78, -4.405], [-3.775, 1.78, -4.405], [0.0, 0.0, -3.147], [-1.259, 4.451, -3.147], [0.0, 3.561, -3.147], [-1.259, 0.89, -3.147], [-5.036, 0.0, -3.147], [-6.294, 4.451, -3.147], [-5.036, 3.561, -3.147], [-6.294, 0.89, -3.147], [-2.518, 0.0, -3.147], [-3.777, 4.451, -3.147], [-2.518, 3.561, -3.147], [-3.777, 0.89, -3.147], [-6.294, 1.78, -1.888], [0.0, 6.231, -1.888], [-6.294, 5.341, -1.888], [0.0, 2.67, -1.888], [-3.777, 1.78, -1.888], [-5.036, 6.231, -1.888], [-3.777, 5.341, -1.888], [-5.036, 2.67, -1.888], [-1.259, 1.78, -1.888], [-2.518, 6.231, -1.888], [-1.259, 5.341, -1.888], [-2.518, 2.67, -1.888], [-5.036, 3.561, -0.629], [-6.294, 0.89, -0.629], [-5.036, 0.0, -0.629], [-6.294, 4.451, -0.629], [-2.518, 3.561, -0.629], [-3.777, 0.89, -0.629], [-2.518, 0.0, -0.629], [-3.777, 4.451, -0.629], [0.0, 3.561, -0.629], [-1.259, 0.89, -0.629], [0.0, 0.0, -0.629], [-1.259, 4.451, -0.629], [-3.777, 5.341, 0.629], [-5.036, 2.67, 0.629], [-3.777, 1.78, 0.629], [-5.036, 6.231, 0.629], [-1.259, 5.341, 0.629], [-2.518, 2.67, 0.629], [-1.259, 1.78, 0.629], [-2.518, 6.231, 0.629], [-6.294, 5.341, 0.629], [-7.553, 2.67, 0.629], [-6.294, 1.78, 0.629], [-7.553, 6.231, 0.629], [-2.518, 0.0, 1.888], [-3.777, 4.451, 1.888], [-2.518, 3.561, 1.888], [-3.777, 0.89, 1.888], [0.0, 0.0, 1.888], [-1.259, 4.451, 1.888], [0.0, 3.561, 1.888], [-1.259, 0.89, 1.888], [-5.036, 0.0, 1.888], [-6.294, 4.451, 1.888], [-5.036, 3.561, 1.888], [-6.294, 0.89, 1.888], [-1.259, 1.78, 3.147], [-2.518, 6.231, 3.147], [-1.259, 5.341, 3.147], [-2.518, 2.67, 3.147], [-6.294, 1.78, 3.147], [-7.553, 6.231, 3.147], [-6.294, 5.341, 3.147], [-7.553, 2.67, 3.147], [-3.777, 1.78, 3.147], [-5.036, 6.231, 3.147], [-3.777, 5.341, 3.147], [-5.036, 2.67, 3.147], [-2.51, 3.563, 4.405], [-6.293, 4.45, 4.404], [-1.254, 0.889, 4.404], [-2.511, 0.002, 4.404], [-5.034, 3.563, 4.405], [-6.295, 0.893, 4.407], [-5.038, 0.005, 4.403], [-1.25, 4.452, 4.406], [0.003, 3.56, 4.419], [0.003, 0.003, 4.416], [-3.774, 4.447, 4.418], [-3.774, 0.884, 4.416], [-6.289, 1.795, 5.682], [-1.251, 1.795, 5.68], [0.008, 2.66, 5.683], [-6.286, 5.358, 5.678], [-2.512, 6.217, 5.678], [-1.254, 5.361, 5.684], [-2.509, 2.651, 5.677], [-5.033, 2.653, 5.681], [0.01, 6.221, 5.68], [-3.77, 5.354, 5.68], [-5.031, 6.218, 5.681], [-3.77, 1.792, 5.679], [-1.262, 4.374, 6.844], [-6.282, 0.828, 6.856], [-6.28, 4.392, 6.853], [-1.262, 0.815, 6.844], [-2.505, 0.06, 6.854], [-5.036, 0.078, 6.845], [-5.035, 3.638, 6.842], [-2.507, 3.62, 6.851], [-7.546, 3.595, 6.957], [-7.548, 0.033, 6.956], [-3.77, 4.422, 6.957], [-3.768, 0.859, 6.956], [-0.01, 5.165, 8.838], [-3.786, 6.409, 8.839], [-0.01, 1.604, 8.839], [-3.786, 2.848, 8.838], [-1.707, 6.743, 10.092], [-1.707, 3.182, 10.092], [-5.484, 4.831, 10.092], [-5.484, 1.271, 10.092], [-0.581, 6.794, 10.727], [-0.581, 3.234, 10.728], [-4.357, 1.219, 10.727], [-4.357, 4.779, 10.727], [-5.997, 6.674, 11.937], [-5.997, 3.114, 11.936], [-2.22, 1.339, 11.936], [-2.22, 4.9, 11.936], [-0.085, 4.919, 13.206], [-3.861, 6.655, 13.206], [-0.084, 1.358, 13.206], [-3.861, 3.094, 13.206], [-6.495, 4.884, 13.808], [-2.719, 6.689, 13.808], [-6.495, 1.324, 13.808], [-2.719, 3.128, 13.808], [-4.363, 4.896, 15.057], [-0.586, 6.677, 15.057], [-4.362, 1.336, 15.057], [-0.585, 3.116, 15.057], [-2.229, 4.909, 16.306], [-6.006, 6.665, 16.307], [-2.229, 1.348, 16.307], [-6.006, 3.104, 16.307], [-1.087, 4.874, 16.908], [-4.864, 6.699, 16.909], [-1.086, 1.314, 16.909], [-4.863, 3.138, 16.909]]}}, {"contact_face": "(001)", "contact_strains_percent": [2.7, -3.1], "area_angstrom2": 53.8, "formula": "C184Y20", "electron_barrier_eV": 4.19, "hole_barrier_eV": 1.11, "interface_energy_J_per_m2": 3.79, "k_mesh": [6, 4, 1], "largest_force_eV_per_angstrom": 0.294, "relaxation_settled": true, "thickest_mixed_layer_angstrom": 0.0, "contact_atoms": 60, "contact_atoms_over_3.6_angstrom_from_the_semiconductors": 36, "structure_from_the_learned_potential": {"lattice_angstrom": [[5.035, 0.0, 0.0], [0.0, 10.682, 0.0], [-1.271, 0.008, 30.3]], "species": ["C", "C", "C", "C", "C", "C", "C", "C", "Y", "Y", "Y", "Y", "C", "C", "C", "C", "C", "C", "C", "C", "C", "C", "C", "C", "C", "C", "C", "C", "C", "C", "C", "C", "C", "C", "C", "C", "C", "C", "C", "C", "C", "C", "C", "C", "C", "C", "C", "C", "C", "C", "C", "C", "C", "C", "C", "C", "C", "C", "C", "C", "C", "C", "C", "C", "C", "C", "C", "C", "C", "C", "C", "C", "C", "C", "C", "C", "C", "C", "C", "C", "C", "C", "C", "C", "C", "C", "C", "C", "C", "C", "C", "C", "C", "C", "C", "C", "C", "C", "C", "C", "C", "C", "C", "C", "C", "C", "C", "C", "C", "C", "C", "C", "C", "C", "C", "C", "C", "C", "C", "C", "C", "C", "C", "C", "C", "C", "C", "C", "C", "C", "C", "C", "C", "C", "C", "C", "C", "C", "C", "C", "C", "C", "C", "C", "C", "C", "C", "C", "C", "C", "C", "C", "C", "C", "C", "C", "C", "C", "C", "C", "C", "C", "C", "C", "Y", "Y", "Y", "Y", "C", "C", "C", "C", "C", "C", "C", "C", "Y", "Y", "Y", "Y", "C", "C", "C", "C", "C", "C", "C", "C", "Y", "Y", "Y", "Y", "C", "C", "C", "C", "C", "C", "C", "C", "Y", "Y", "Y", "Y"], "cartesian_positions_angstrom": [[4.237, 9.0, -11.588], [2.067, 6.127, -11.586], [4.561, 3.617, -11.327], [1.744, 0.828, -11.329], [4.118, 0.947, -9.494], [2.185, 3.5, -9.492], [4.678, 6.46, -9.469], [1.622, 8.667, -9.471], [2.266, 6.092, -9.19], [4.04, 9.043, -9.191], [1.512, 0.463, -8.915], [4.791, 3.988, -8.911], [0.11, 7.021, -8.239], [1.151, 8.102, -8.244], [3.977, 1.05, -8.236], [2.321, 3.398, -8.232], [3.822, 1.798, -6.944], [2.482, 2.65, -6.94], [5.022, 6.223, -6.922], [1.275, 8.893, -6.924], [3.745, 5.386, -6.924], [2.548, 9.734, -6.923], [1.24, 1.789, -6.895], [0.032, 2.657, -6.892], [5.025, 9.732, -6.873], [1.274, 5.391, -6.867], [3.784, 8.956, -6.804], [2.514, 6.169, -6.802], [3.773, 0.877, -5.686], [3.779, 4.442, -5.684], [1.261, 4.434, -5.676], [1.264, 0.884, -5.677], [2.518, 0.006, -5.686], [0.006, 0.012, -5.682], [2.527, 3.57, -5.683], [-0.0, 3.569, -5.678], [5.03, 7.126, -5.651], [1.26, 7.994, -5.65], [2.517, 7.137, -5.653], [3.776, 7.988, -5.653], [3.781, 1.78, -4.421], [2.524, 2.668, -4.418], [5.034, 6.222, -4.403], [3.77, 5.338, -4.409], [2.521, 9.788, -4.411], [1.266, 1.78, -4.404], [1.26, 5.337, -4.403], [5.033, 9.79, -4.405], [1.258, 8.904, -4.41], [0.005, 2.669, -4.406], [3.778, 8.899, -4.393], [2.516, 6.229, -4.392], [0.0, 7.121, -3.147], [3.777, 4.451, -3.147], [0.0, 0.0, -3.147], [3.777, 8.011, -3.147], [0.0, 3.561, -3.147], [3.777, 0.89, -3.147], [2.518, 7.121, -3.147], [1.259, 4.451, -3.147], [2.518, 0.0, -3.147], [1.259, 8.011, -3.147], [2.518, 3.561, -3.147], [1.259, 0.89, -3.147], [1.259, 8.902, -1.888], [0.0, 6.231, -1.888], [1.259, 1.78, -1.888], [0.0, 9.792, -1.888], [1.259, 5.341, -1.888], [0.0, 2.67, -1.888], [3.777, 8.902, -1.888], [2.518, 6.231, -1.888], [3.777, 1.78, -1.888], [2.518, 9.792, -1.888], [3.777, 5.341, -1.888], [2.518, 2.67, -1.888], [2.518, 0.0, -0.629], [1.259, 8.011, -0.629], [2.518, 3.561, -0.629], [1.259, 0.89, -0.629], [2.518, 7.121, -0.629], [1.259, 4.451, -0.629], [0.0, 0.0, -0.629], [3.777, 8.011, -0.629], [0.0, 3.561, -0.629], [3.777, 0.89, -0.629], [0.0, 7.121, -0.629], [3.777, 4.451, -0.629], [3.777, 1.78, 0.629], [2.518, 9.792, 0.629], [3.777, 5.341, 0.629], [2.518, 2.67, 0.629], [3.777, 8.902, 0.629], [2.518, 6.231, 0.629], [1.259, 1.78, 0.629], [0.0, 9.792, 0.629], [1.259, 5.341, 0.629], [0.0, 2.67, 0.629], [1.259, 8.902, 0.629], [0.0, 6.231, 0.629], [0.0, 3.561, 1.888], [3.777, 0.89, 1.888], [0.0, 7.121, 1.888], [3.777, 4.451, 1.888], [0.0, 0.0, 1.888], [3.777, 8.011, 1.888], [2.518, 3.561, 1.888], [1.259, 0.89, 1.888], [2.518, 7.121, 1.888], [1.259, 4.451, 1.888], [2.518, 0.0, 1.888], [1.259, 8.011, 1.888], [1.259, 5.341, 3.147], [0.0, 2.67, 3.147], [1.259, 8.902, 3.147], [0.0, 6.231, 3.147], [1.259, 1.78, 3.147], [0.0, 9.792, 3.147], [3.777, 5.341, 3.147], [2.518, 2.67, 3.147], [3.777, 8.902, 3.147], [2.518, 6.231, 3.147], [3.777, 1.78, 3.147], [2.518, 9.792, 3.147], [2.521, 3.565, 4.39], [1.261, 0.894, 4.393], [3.778, 4.46, 4.412], [0.003, 10.685, 4.4], [0.007, 7.126, 4.405], [3.782, 8.015, 4.411], [1.264, 4.459, 4.415], [0.002, 3.571, 4.404], [2.519, 0.003, 4.408], [3.779, 0.892, 4.415], [2.52, 7.132, 4.414], [1.261, 8.017, 4.426], [1.26, 1.8, 5.657], [5.041, 2.667, 5.651], [2.518, 2.658, 5.656], [3.775, 1.798, 5.657], [3.783, 5.362, 5.687], [3.776, 8.913, 5.682], [0.005, 6.232, 5.678], [5.03, 9.788, 5.678], [1.264, 8.922, 5.693], [2.515, 6.23, 5.682], [2.523, 9.792, 5.686], [1.26, 5.358, 5.692], [1.253, 0.835, 6.808], [2.526, 3.622, 6.811], [0.014, 0.058, 6.874], [3.766, 4.399, 6.873], [5.012, 7.138, 6.897], [3.803, 8.003, 6.898], [2.485, 0.053, 6.926], [1.292, 4.403, 6.922], [0.017, 3.56, 6.929], [3.762, 0.893, 6.925], [1.222, 7.994, 6.945], [2.562, 7.142, 6.944], [1.065, 8.745, 8.236], [2.718, 6.394, 8.237], [3.884, 1.687, 8.245], [4.926, 2.769, 8.248], [3.525, 9.339, 8.915], [0.255, 5.815, 8.921], [1.003, 0.764, 9.201], [2.78, 3.711, 9.2], [3.416, 1.125, 9.476], [0.363, 3.334, 9.475], [0.913, 8.845, 9.494], [2.864, 6.295, 9.496], [3.291, 8.971, 11.333], [0.484, 6.171, 11.335], [0.801, 0.796, 11.592], [2.977, 3.668, 11.593], [3.252, 0.918, 11.928], [0.699, 8.891, 12.07], [3.072, 6.246, 12.067], [0.522, 3.538, 11.925], [3.186, 8.869, 12.613], [0.585, 6.272, 12.616], [3.094, 3.56, 12.861], [0.678, 0.893, 12.86], [3.153, 0.862, 14.471], [0.645, 8.904, 14.544], [3.123, 6.235, 14.544], [0.615, 3.596, 14.47], [3.148, 3.549, 15.258], [0.618, 0.908, 15.258], [3.15, 8.888, 15.041], [0.617, 6.25, 15.044], [3.121, 0.896, 15.762], [0.616, 8.936, 15.835], [3.149, 6.202, 15.834], [0.644, 3.564, 15.76], [3.185, 3.529, 17.692], [0.579, 0.93, 17.693], [3.091, 8.905, 17.444], [0.671, 6.235, 17.447], [3.245, 6.258, 18.372], [0.697, 3.548, 18.231], [3.065, 0.909, 18.233], [0.516, 8.88, 18.372]]}, "structure_relaxed_in_r2scan": {"lattice_angstrom": [[5.035, 0.0, 0.0], [0.0, 10.682, 0.0], [-1.258, 0.002, 30.316]], "species": ["C", "C", "C", "C", "C", "C", "C", "C", "Y", "Y", "Y", "Y", "C", "C", "C", "C", "C", "C", "C", "C", "C", "C", "C", "C", "C", "C", "C", "C", "C", "C", "C", "C", "C", "C", "C", "C", "C", "C", "C", "C", "C", "C", "C", "C", "C", "C", "C", "C", "C", "C", "C", "C", "C", "C", "C", "C", "C", "C", "C", "C", "C", "C", "C", "C", "C", "C", "C", "C", "C", "C", "C", "C", "C", "C", "C", "C", "C", "C", "C", "C", "C", "C", "C", "C", "C", "C", "C", "C", "C", "C", "C", "C", "C", "C", "C", "C", "C", "C", "C", "C", "C", "C", "C", "C", "C", "C", "C", "C", "C", "C", "C", "C", "C", "C", "C", "C", "C", "C", "C", "C", "C", "C", "C", "C", "C", "C", "C", "C", "C", "C", "C", "C", "C", "C", "C", "C", "C", "C", "C", "C", "C", "C", "C", "C", "C", "C", "C", "C", "C", "C", "C", "C", "C", "C", "C", "C", "C", "C", "C", "C", "C", "C", "C", "C", "Y", "Y", "Y", "Y", "C", "C", "C", "C", "C", "C", "C", "C", "Y", "Y", "Y", "Y", "C", "C", "C", "C", "C", "C", "C", "C", "Y", "Y", "Y", "Y", "C", "C", "C", "C", "C", "C", "C", "C", "Y", "Y", "Y", "Y"], "cartesian_positions_angstrom": [[4.246, 8.994, -11.587], [2.046, 6.139, -11.587], [4.525, 3.615, -11.373], [1.767, 0.836, -11.372], [4.157, 1.012, -9.489], [2.135, 3.44, -9.491], [4.68, 6.433, -9.469], [1.612, 8.7, -9.468], [2.202, 6.121, -9.235], [4.09, 9.012, -9.234], [1.57, 0.537, -8.971], [4.722, 3.914, -8.973], [0.122, 7.023, -8.23], [1.133, 8.107, -8.231], [4.019, 1.039, -8.216], [2.274, 3.413, -8.219], [3.814, 1.8, -6.939], [2.475, 2.657, -6.939], [5.035, 6.238, -6.909], [1.258, 8.895, -6.914], [3.762, 5.378, -6.906], [2.53, 9.756, -6.905], [1.231, 1.794, -6.877], [0.03, 2.651, -6.883], [5.025, 9.748, -6.846], [1.268, 5.384, -6.846], [3.779, 9.006, -6.778], [2.513, 6.129, -6.779], [3.764, 0.89, -5.677], [3.78, 4.433, -5.687], [1.25, 4.416, -5.681], [1.256, 0.89, -5.664], [2.507, 0.015, -5.682], [-0.002, 0.03, -5.677], [2.522, 3.562, -5.674], [-0.007, 3.558, -5.675], [5.036, 7.128, -5.651], [1.26, 8.001, -5.661], [2.516, 7.141, -5.671], [3.777, 7.984, -5.679], [3.776, 1.779, -4.413], [2.522, 2.669, -4.411], [5.031, 6.221, -4.404], [3.771, 5.334, -4.412], [2.515, 9.789, -4.409], [1.257, 1.789, -4.398], [1.257, 5.332, -4.412], [5.031, 9.795, -4.407], [1.254, 8.902, -4.409], [-0.004, 2.671, -4.404], [3.776, 8.91, -4.404], [2.513, 6.215, -4.397], [0.0, 7.121, -3.147], [3.777, 4.451, -3.147], [0.0, 0.0, -3.147], [3.777, 8.011, -3.147], [0.0, 3.561, -3.147], [3.777, 0.89, -3.147], [2.518, 7.121, -3.147], [1.259, 4.451, -3.147], [2.518, 0.0, -3.147], [1.259, 8.011, -3.147], [2.518, 3.561, -3.147], [1.259, 0.89, -3.147], [1.259, 8.902, -1.888], [0.0, 6.231, -1.888], [1.259, 1.78, -1.888], [0.0, 9.792, -1.888], [1.259, 5.341, -1.888], [0.0, 2.67, -1.888], [3.777, 8.902, -1.888], [2.518, 6.231, -1.888], [3.777, 1.78, -1.888], [2.518, 9.792, -1.888], [3.777, 5.341, -1.888], [2.518, 2.67, -1.888], [2.518, 0.0, -0.629], [1.259, 8.011, -0.629], [2.518, 3.561, -0.629], [1.259, 0.89, -0.629], [2.518, 7.121, -0.629], [1.259, 4.451, -0.629], [0.0, 0.0, -0.629], [3.777, 8.011, -0.629], [0.0, 3.561, -0.629], [3.777, 0.89, -0.629], [0.0, 7.121, -0.629], [3.777, 4.451, -0.629], [3.777, 1.78, 0.629], [2.518, 9.792, 0.629], [3.777, 5.341, 0.629], [2.518, 2.67, 0.629], [3.777, 8.902, 0.629], [2.518, 6.231, 0.629], [1.259, 1.78, 0.629], [0.0, 9.792, 0.629], [1.259, 5.341, 0.629], [0.0, 2.67, 0.629], [1.259, 8.902, 0.629], [0.0, 6.231, 0.629], [0.0, 3.561, 1.888], [3.777, 0.89, 1.888], [0.0, 7.121, 1.888], [3.777, 4.451, 1.888], [0.0, 0.0, 1.888], [3.777, 8.011, 1.888], [2.518, 3.561, 1.888], [1.259, 0.89, 1.888], [2.518, 7.121, 1.888], [1.259, 4.451, 1.888], [2.518, 0.0, 1.888], [1.259, 8.011, 1.888], [1.259, 5.341, 3.147], [0.0, 2.67, 3.147], [1.259, 8.902, 3.147], [0.0, 6.231, 3.147], [1.259, 1.78, 3.147], [0.0, 9.792, 3.147], [3.777, 5.341, 3.147], [2.518, 2.67, 3.147], [3.777, 8.902, 3.147], [2.518, 6.231, 3.147], [3.777, 1.78, 3.147], [2.518, 9.792, 3.147], [2.515, 3.567, 4.403], [1.258, 0.877, 4.4], [3.771, 4.45, 4.404], [0.003, 10.675, 4.409], [-0.008, 7.12, 4.406], [3.772, 8.011, 4.405], [1.258, 4.451, 4.41], [-0.002, 3.564, 4.409], [2.52, -0.0, 4.41], [3.781, 0.888, 4.408], [2.515, 7.122, 4.413], [1.255, 8.003, 4.408], [1.26, 1.799, 5.677], [5.041, 2.66, 5.657], [2.516, 2.646, 5.679], [3.778, 1.793, 5.657], [3.773, 5.37, 5.672], [3.77, 8.905, 5.673], [-0.004, 6.23, 5.676], [5.031, 9.759, 5.679], [1.264, 8.897, 5.671], [2.503, 6.23, 5.676], [2.518, 9.775, 5.683], [1.245, 5.356, 5.683], [1.259, 0.784, 6.781], [2.524, 3.665, 6.78], [0.012, 0.042, 6.848], [3.768, 4.41, 6.845], [5.01, 7.141, 6.883], [3.806, 7.996, 6.882], [2.51, 0.036, 6.906], [1.272, 4.412, 6.904], [-0.002, 3.553, 6.911], [3.781, 0.898, 6.911], [1.223, 7.996, 6.939], [2.56, 7.137, 6.939], [1.017, 8.753, 8.219], [2.763, 6.38, 8.219], [3.902, 1.683, 8.231], [4.913, 2.767, 8.232], [3.466, 9.255, 8.973], [0.314, 5.879, 8.973], [0.947, 0.78, 9.236], [2.834, 3.672, 9.235], [3.424, 1.092, 9.47], [0.356, 3.36, 9.47], [0.879, 8.78, 9.491], [2.901, 6.353, 9.491], [3.268, 8.957, 11.373], [0.509, 6.178, 11.373], [0.789, 0.798, 11.588], [2.989, 3.653, 11.587], [3.242, 0.895, 11.926], [0.691, 8.875, 12.05], [3.087, 6.258, 12.05], [0.536, 3.557, 11.924], [3.193, 8.894, 12.663], [0.585, 6.24, 12.663], [3.115, 3.585, 12.858], [0.664, 0.868, 12.858], [3.158, 0.895, 14.495], [0.651, 8.902, 14.528], [3.126, 6.232, 14.528], [0.619, 3.558, 14.494], [3.153, 3.55, 15.262], [0.624, 0.904, 15.263], [3.153, 8.891, 15.055], [0.624, 6.244, 15.054], [3.126, 0.892, 15.789], [0.619, 8.9, 15.823], [3.158, 6.236, 15.822], [0.651, 3.562, 15.788], [3.192, 3.554, 17.654], [0.584, 0.9, 17.655], [3.114, 8.926, 17.459], [0.662, 6.21, 17.459], [3.241, 6.237, 18.392], [0.69, 3.536, 18.266], [3.086, 0.919, 18.268], [0.536, 8.898, 18.392]]}}, {"contact_face": "(001)", "contact_strains_percent": [2.7, -3.1], "area_angstrom2": 53.8, "formula": "C184Y20", "electron_barrier_eV": 4.17, "hole_barrier_eV": 1.13, "interface_energy_J_per_m2": 3.83, "k_mesh": [4, 4, 1], "largest_force_eV_per_angstrom": 0.297, "relaxation_settled": true, "thickest_mixed_layer_angstrom": 0.0, "contact_atoms": 60, "contact_atoms_over_3.6_angstrom_from_the_semiconductors": 36, "structure_from_the_learned_potential": {"lattice_angstrom": [[0.0, 7.121, 0.0], [-7.553, 0.0, 0.0], [1.23, 3.121, 30.532]], "species": ["C", "C", "C", "C", "C", "C", "C", "C", "Y", "Y", "Y", "Y", "C", "C", "C", "C", "C", "C", "C", "C", "C", "C", "C", "C", "C", "C", "C", "C", "C", "C", "C", "C", "C", "C", "C", "C", "C", "C", "C", "C", "C", "C", "C", "C", "C", "C", "C", "C", "C", "C", "C", "C", "C", "C", "C", "C", "C", "C", "C", "C", "C", "C", "C", "C", "C", "C", "C", "C", "C", "C", "C", "C", "C", "C", "C", "C", "C", "C", "C", "C", "C", "C", "C", "C", "C", "C", "C", "C", "C", "C", "C", "C", "C", "C", "C", "C", "C", "C", "C", "C", "C", "C", "C", "C", "C", "C", "C", "C", "C", "C", "C", "C", "C", "C", "C", "C", "C", "C", "C", "C", "C", "C", "C", "C", "C", "C", "C", "C", "C", "C", "C", "C", "C", "C", "C", "C", "C", "C", "C", "C", "C", "C", "C", "C", "C", "C", "C", "C", "C", "C", "C", "C", "C", "C", "C", "C", "C", "C", "C", "C", "C", "C", "C", "C", "Y", "Y", "Y", "Y", "C", "C", "C", "C", "C", "C", "C", "C", "Y", "Y", "Y", "Y", "C", "C", "C", "C", "C", "C", "C", "C", "Y", "Y", "Y", "Y", "C", "C", "C", "C", "C", "C", "C", "C", "Y", "Y", "Y", "Y"], "cartesian_positions_angstrom": [[-6.291, 1.553, -11.73], [-6.291, 5.114, -11.73], [-2.517, 5.09, -11.391], [-2.517, 1.529, -11.391], [-4.513, 6.895, -9.513], [-4.513, 3.333, -9.51], [-0.521, 3.336, -9.505], [-0.522, 6.896, -9.508], [-6.297, 5.17, -9.383], [-6.298, 1.609, -9.383], [-2.518, 1.319, -8.938], [-2.519, 4.879, -8.94], [-4.678, 6.972, -8.222], [-4.679, 3.411, -8.22], [-0.36, 6.973, -8.219], [-0.36, 3.415, -8.217], [-4.985, 6.217, -6.937], [-4.987, 2.65, -6.938], [-0.041, 6.218, -6.93], [-0.04, 2.652, -6.934], [-6.288, 5.37, -6.934], [-6.29, 1.8, -6.932], [-2.517, 2.586, -6.882], [-2.515, 6.149, -6.886], [-3.755, 1.778, -6.84], [-3.754, 5.343, -6.843], [-1.277, 1.779, -6.843], [-1.275, 5.344, -6.848], [-6.283, 0.902, -5.698], [-6.286, 4.467, -5.706], [-2.518, 0.009, -5.67], [0.005, 0.018, -5.664], [-2.515, 3.573, -5.675], [-5.029, 0.004, -5.669], [-1.253, 0.875, -5.66], [-5.028, 3.574, -5.682], [-3.78, 4.437, -5.664], [0.004, 3.576, -5.669], [-3.784, 0.873, -5.656], [-1.25, 4.437, -5.669], [-5.03, 6.231, -4.413], [-7.547, 6.235, -4.414], [-5.037, 2.686, -4.422], [0.01, 2.675, -4.415], [-1.257, 1.784, -4.398], [-6.287, 1.79, -4.408], [-2.511, 6.232, -4.407], [-2.522, 2.671, -4.413], [-3.764, 5.339, -4.403], [-6.291, 5.347, -4.412], [-1.256, 5.338, -4.404], [-3.782, 1.785, -4.399], [0.0, 0.0, -3.147], [-1.259, 4.451, -3.147], [0.0, 3.561, -3.147], [-1.259, 0.89, -3.147], [-5.036, 0.0, -3.147], [-6.294, 4.451, -3.147], [-5.036, 3.561, -3.147], [-6.294, 0.89, -3.147], [-2.518, 0.0, -3.147], [-3.777, 4.451, -3.147], [-2.518, 3.561, -3.147], [-3.777, 0.89, -3.147], [-6.294, 1.78, -1.888], [0.0, 6.231, -1.888], [-6.294, 5.341, -1.888], [0.0, 2.67, -1.888], [-3.777, 1.78, -1.888], [-5.036, 6.231, -1.888], [-3.777, 5.341, -1.888], [-5.036, 2.67, -1.888], [-1.259, 1.78, -1.888], [-2.518, 6.231, -1.888], [-1.259, 5.341, -1.888], [-2.518, 2.67, -1.888], [-5.036, 3.561, -0.629], [-6.294, 0.89, -0.629], [-5.036, 0.0, -0.629], [-6.294, 4.451, -0.629], [-2.518, 3.561, -0.629], [-3.777, 0.89, -0.629], [-2.518, 0.0, -0.629], [-3.777, 4.451, -0.629], [0.0, 3.561, -0.629], [-1.259, 0.89, -0.629], [0.0, 0.0, -0.629], [-1.259, 4.451, -0.629], [-3.777, 5.341, 0.629], [-5.036, 2.67, 0.629], [-3.777, 1.78, 0.629], [-5.036, 6.231, 0.629], [-1.259, 5.341, 0.629], [-2.518, 2.67, 0.629], [-1.259, 1.78, 0.629], [-2.518, 6.231, 0.629], [-6.294, 5.341, 0.629], [-7.553, 2.67, 0.629], [-6.294, 1.78, 0.629], [-7.553, 6.231, 0.629], [-2.518, 0.0, 1.888], [-3.777, 4.451, 1.888], [-2.518, 3.561, 1.888], [-3.777, 0.89, 1.888], [0.0, 0.0, 1.888], [-1.259, 4.451, 1.888], [0.0, 3.561, 1.888], [-1.259, 0.89, 1.888], [-5.036, 0.0, 1.888], [-6.294, 4.451, 1.888], [-5.036, 3.561, 1.888], [-6.294, 0.89, 1.888], [-1.259, 1.78, 3.147], [-2.518, 6.231, 3.147], [-1.259, 5.341, 3.147], [-2.518, 2.67, 3.147], [-6.294, 1.78, 3.147], [-7.553, 6.231, 3.147], [-6.294, 5.341, 3.147], [-7.553, 2.67, 3.147], [-3.777, 1.78, 3.147], [-5.036, 6.231, 3.147], [-3.777, 5.341, 3.147], [-5.036, 2.67, 3.147], [-6.295, 0.892, 4.404], [-3.776, 4.449, 4.396], [-6.294, 4.451, 4.401], [-3.773, 0.891, 4.404], [-1.257, 4.448, 4.41], [-1.255, 0.885, 4.408], [-5.033, 0.007, 4.404], [-5.035, 3.566, 4.4], [-7.556, 3.56, 4.415], [-2.512, 3.556, 4.415], [-2.511, -0.003, 4.417], [-0.003, 7.119, 4.413], [-3.776, 1.806, 5.657], [-6.297, 1.801, 5.664], [-6.291, 5.361, 5.659], [-3.774, 5.361, 5.649], [-0.001, 2.654, 5.662], [-2.52, 6.22, 5.674], [-5.032, 6.229, 5.666], [-2.516, 2.656, 5.673], [-7.55, 6.214, 5.666], [-5.038, 2.67, 5.664], [-1.259, 1.765, 5.697], [-1.262, 5.326, 5.703], [-3.801, 0.89, 6.832], [-6.274, 0.887, 6.839], [-6.279, 4.446, 6.836], [-3.794, 4.45, 6.829], [-5.037, 0.084, 6.874], [-5.035, 3.649, 6.871], [-1.263, 0.86, 6.924], [-1.264, 4.412, 6.925], [-7.51, 3.572, 6.922], [-2.566, 0.02, 6.933], [-7.51, 0.016, 6.925], [-2.567, 3.574, 6.928], [-2.874, 2.832, 8.216], [-7.207, 6.396, 8.216], [-2.875, 6.392, 8.217], [-7.207, 2.836, 8.213], [-5.036, 1.364, 8.935], [-5.036, 4.925, 8.931], [-1.266, 4.634, 9.38], [-1.265, 1.074, 9.382], [-3.046, 2.914, 9.508], [-7.033, 6.47, 9.503], [-3.046, 6.475, 9.503], [-7.033, 2.911, 9.505], [-5.042, 1.157, 11.394], [-5.042, 4.718, 11.388], [-1.265, 4.695, 11.72], [-1.266, 1.135, 11.724], [-3.154, 6.472, 12.14], [-6.932, 6.473, 12.14], [-3.154, 2.912, 12.141], [-6.932, 2.912, 12.141], [-1.269, 1.132, 13.016], [-5.045, 1.127, 12.67], [-1.269, 4.693, 13.022], [-5.045, 4.688, 12.677], [-3.185, 6.464, 14.616], [-6.914, 6.465, 14.616], [-3.185, 2.906, 14.617], [-6.914, 2.906, 14.617], [-5.05, 4.682, 15.119], [-1.274, 4.681, 15.409], [-5.05, 1.122, 15.115], [-1.274, 1.121, 15.405], [-3.14, 6.463, 15.909], [-6.966, 6.462, 15.911], [-3.14, 2.901, 15.909], [-6.966, 2.901, 15.911], [-5.057, 4.671, 17.512], [-1.28, 4.679, 17.856], [-5.057, 1.11, 17.51], [-1.28, 1.118, 17.852], [-6.949, 2.891, 18.383], [-3.17, 2.891, 18.38], [-6.949, 6.451, 18.384], [-3.17, 6.452, 18.381]]}, "structure_relaxed_in_r2scan": {"lattice_angstrom": [[0.0, 7.121, 0.0], [-7.553, 0.0, 0.0], [1.248, 3.064, 30.493]], "species": ["C", "C", "C", "C", "C", "C", "C", "C", "Y", "Y", "Y", "Y", "C", "C", "C", "C", "C", "C", "C", "C", "C", "C", "C", "C", "C", "C", "C", "C", "C", "C", "C", "C", "C", "C", "C", "C", "C", "C", "C", "C", "C", "C", "C", "C", "C", "C", "C", "C", "C", "C", "C", "C", "C", "C", "C", "C", "C", "C", "C", "C", "C", "C", "C", "C", "C", "C", "C", "C", "C", "C", "C", "C", "C", "C", "C", "C", "C", "C", "C", "C", "C", "C", "C", "C", "C", "C", "C", "C", "C", "C", "C", "C", "C", "C", "C", "C", "C", "C", "C", "C", "C", "C", "C", "C", "C", "C", "C", "C", "C", "C", "C", "C", "C", "C", "C", "C", "C", "C", "C", "C", "C", "C", "C", "C", "C", "C", "C", "C", "C", "C", "C", "C", "C", "C", "C", "C", "C", "C", "C", "C", "C", "C", "C", "C", "C", "C", "C", "C", "C", "C", "C", "C", "C", "C", "C", "C", "C", "C", "C", "C", "C", "C", "C", "C", "Y", "Y", "Y", "Y", "C", "C", "C", "C", "C", "C", "C", "C", "Y", "Y", "Y", "Y", "C", "C", "C", "C", "C", "C", "C", "C", "Y", "Y", "Y", "Y", "C", "C", "C", "C", "C", "C", "C", "C", "Y", "Y", "Y", "Y"], "cartesian_positions_angstrom": [[-6.295, 1.539, -11.716], [-6.295, 5.1, -11.716], [-2.518, 5.084, -11.398], [-2.518, 1.523, -11.396], [-4.51, 6.911, -9.488], [-4.51, 3.348, -9.488], [-0.528, 3.349, -9.49], [-0.527, 6.909, -9.489], [-6.295, 5.188, -9.395], [-6.296, 1.628, -9.394], [-2.517, 1.286, -8.942], [-2.519, 4.846, -8.944], [-4.729, 6.989, -8.207], [-4.729, 3.427, -8.206], [-0.306, 6.986, -8.206], [-0.307, 3.428, -8.207], [-4.998, 6.225, -6.932], [-4.995, 2.66, -6.93], [-0.038, 6.221, -6.929], [-0.044, 2.661, -6.932], [-6.293, 5.369, -6.932], [-6.297, 1.814, -6.932], [-2.516, 2.602, -6.893], [-2.52, 6.161, -6.896], [-3.756, 1.794, -6.836], [-3.761, 5.354, -6.838], [-1.279, 1.788, -6.833], [-1.278, 5.354, -6.838], [-6.295, 0.911, -5.7], [-6.301, 4.468, -5.698], [-2.518, 0.001, -5.672], [0.004, 0.017, -5.666], [-2.517, 3.564, -5.67], [-5.036, 0.02, -5.665], [-1.258, 0.87, -5.661], [-5.037, 3.585, -5.671], [-3.774, 4.438, -5.665], [-0.001, 3.572, -5.666], [-3.774, 0.876, -5.665], [-1.257, 4.432, -5.669], [-5.045, 6.234, -4.414], [-7.552, 6.232, -4.415], [-5.036, 2.678, -4.418], [0.011, 2.669, -4.412], [-1.253, 1.781, -4.396], [-6.285, 1.782, -4.408], [-2.517, 6.225, -4.408], [-2.515, 2.663, -4.409], [-3.78, 5.345, -4.395], [-6.297, 5.342, -4.408], [-1.259, 5.338, -4.4], [-3.778, 1.782, -4.396], [0.0, 0.0, -3.147], [-1.259, 4.451, -3.147], [0.0, 3.561, -3.147], [-1.259, 0.89, -3.147], [-5.036, 0.0, -3.147], [-6.294, 4.451, -3.147], [-5.036, 3.561, -3.147], [-6.294, 0.89, -3.147], [-2.518, 0.0, -3.147], [-3.777, 4.451, -3.147], [-2.518, 3.561, -3.147], [-3.777, 0.89, -3.147], [-6.294, 1.78, -1.888], [0.0, 6.231, -1.888], [-6.294, 5.341, -1.888], [0.0, 2.67, -1.888], [-3.777, 1.78, -1.888], [-5.036, 6.231, -1.888], [-3.777, 5.341, -1.888], [-5.036, 2.67, -1.888], [-1.259, 1.78, -1.888], [-2.518, 6.231, -1.888], [-1.259, 5.341, -1.888], [-2.518, 2.67, -1.888], [-5.036, 3.561, -0.629], [-6.294, 0.89, -0.629], [-5.036, 0.0, -0.629], [-6.294, 4.451, -0.629], [-2.518, 3.561, -0.629], [-3.777, 0.89, -0.629], [-2.518, 0.0, -0.629], [-3.777, 4.451, -0.629], [0.0, 3.561, -0.629], [-1.259, 0.89, -0.629], [0.0, 0.0, -0.629], [-1.259, 4.451, -0.629], [-3.777, 5.341, 0.629], [-5.036, 2.67, 0.629], [-3.777, 1.78, 0.629], [-5.036, 6.231, 0.629], [-1.259, 5.341, 0.629], [-2.518, 2.67, 0.629], [-1.259, 1.78, 0.629], [-2.518, 6.231, 0.629], [-6.294, 5.341, 0.629], [-7.553, 2.67, 0.629], [-6.294, 1.78, 0.629], [-7.553, 6.231, 0.629], [-2.518, 0.0, 1.888], [-3.777, 4.451, 1.888], [-2.518, 3.561, 1.888], [-3.777, 0.89, 1.888], [0.0, 0.0, 1.888], [-1.259, 4.451, 1.888], [0.0, 3.561, 1.888], [-1.259, 0.89, 1.888], [-5.036, 0.0, 1.888], [-6.294, 4.451, 1.888], [-5.036, 3.561, 1.888], [-6.294, 0.89, 1.888], [-1.259, 1.78, 3.147], [-2.518, 6.231, 3.147], [-1.259, 5.341, 3.147], [-2.518, 2.67, 3.147], [-6.294, 1.78, 3.147], [-7.553, 6.231, 3.147], [-6.294, 5.341, 3.147], [-7.553, 2.67, 3.147], [-3.777, 1.78, 3.147], [-5.036, 6.231, 3.147], [-3.777, 5.341, 3.147], [-5.036, 2.67, 3.147], [-6.293, 0.889, 4.397], [-3.769, 4.447, 4.396], [-6.294, 4.45, 4.399], [-3.768, 0.892, 4.398], [-1.253, 4.451, 4.409], [-1.26, 0.889, 4.408], [-5.029, 0.009, 4.407], [-5.033, 3.566, 4.409], [-7.555, 3.557, 4.415], [-2.505, 3.559, 4.413], [-2.511, -0.005, 4.418], [-0.005, 7.122, 4.414], [-3.77, 1.802, 5.664], [-6.296, 1.798, 5.663], [-6.293, 5.359, 5.666], [-3.779, 5.355, 5.664], [-0.002, 2.656, 5.671], [-2.521, 6.214, 5.671], [-5.035, 6.231, 5.671], [-2.513, 2.661, 5.669], [-7.552, 6.217, 5.668], [-5.035, 2.666, 5.671], [-1.26, 1.764, 5.698], [-1.259, 5.329, 5.697], [-3.798, 0.881, 6.834], [-6.275, 0.88, 6.834], [-6.276, 4.439, 6.836], [-3.798, 4.438, 6.837], [-5.036, 0.07, 6.894], [-5.038, 3.629, 6.894], [-1.258, 0.861, 6.931], [-1.259, 4.429, 6.932], [-7.517, 3.574, 6.933], [-2.559, 0.015, 6.93], [-7.514, 0.012, 6.932], [-2.556, 3.576, 6.933], [-2.825, 2.808, 8.206], [-7.249, 6.368, 8.207], [-2.824, 6.369, 8.205], [-7.249, 2.807, 8.207], [-5.037, 1.389, 8.943], [-5.037, 4.949, 8.944], [-1.261, 4.61, 9.396], [-1.261, 1.049, 9.396], [-3.046, 2.887, 9.487], [-7.028, 6.447, 9.489], [-3.047, 6.447, 9.487], [-7.028, 2.886, 9.488], [-5.038, 1.153, 11.397], [-5.038, 4.714, 11.399], [-1.261, 4.697, 11.716], [-1.261, 1.136, 11.716], [-3.149, 6.462, 12.122], [-6.928, 6.462, 12.122], [-3.149, 2.902, 12.121], [-6.928, 2.902, 12.121], [-1.264, 1.125, 13.014], [-5.04, 1.108, 12.691], [-1.264, 4.685, 13.014], [-5.04, 4.668, 12.69], [-3.171, 6.441, 14.598], [-6.913, 6.441, 14.599], [-3.171, 2.88, 14.598], [-6.913, 2.88, 14.599], [-5.043, 4.655, 15.123], [-1.267, 4.652, 15.369], [-5.043, 1.095, 15.124], [-1.267, 1.092, 15.37], [-3.139, 6.426, 15.895], [-6.95, 6.426, 15.895], [-3.139, 2.865, 15.895], [-6.95, 2.865, 15.895], [-5.046, 4.619, 17.479], [-1.269, 4.636, 17.801], [-5.045, 1.059, 17.48], [-1.269, 1.075, 17.802], [-6.934, 2.84, 18.372], [-3.158, 2.84, 18.371], [-6.935, 6.401, 18.372], [-3.158, 6.401, 18.372]]}}], "run_times": ["structure search with the learned potential PET-MAD, 6 runs (196 to 204 atoms): 941 to 1,263 s each on 16 vCPUs (AMD EPYC, Intel Xeon).", "r²SCAN relaxation in our DFT code, 4 runs (196 to 204 atoms): 271 to 442 s each on 16 vCPUs (AMD EPYC).", "r²SCAN single point in our DFT code (196 atoms): 181 s on 16 vCPUs (AMD EPYC).", "r²SCAN single point in our DFT code, 3 runs (196 to 204 atoms): 93 to 127 s each on 16 vCPUs (AMD EPYC)."]}